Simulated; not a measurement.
{"material": "amorphous La₀.₈Ti₀.₂O₁.₆ on 4H-SiC", "family": "amorphous insulators on GaN and silicon carbide", "design": {"channel": "4H-SiC", "host": "La", "guest": "Ti", "share": 0.2, "nitrogen": 0}, "what": "one periodic stack of amorphous La₀.₈Ti₀.₂O₁.₆ and 4H-SiC(0001), with two interfaces", "formula": "La28Ti7C120H24O68Si120", "method": "Quenched from the melt with the learned potential PET-MAD, and partly relaxed in r²SCAN with the channel's inner planes held. The barriers use this stack's line-up, HSE06 edges for the channel, and dielectric-dependent PBE0 edges for the vibrating glass. The channel is two mirrored halves, whose backs are capped with hydrogen and face each other across a gap.", "check_against_measurements": {"summary": "Barriers for holes were compared with 18 photoemission values from three groups, mostly of simple oxides on GaN. A change of insulator within one group's values was 0.63 eV off, against 1.03 eV for predicting no change, but among the metal oxides alone it was hardly better than predicting no change. Barriers for electrons failed the same check (1.6 eV off, no better than no change), and oxynitrides, the interface's own dipole and the other properties are unchecked.", "properties": {"barrier for holes": {"bar": "missed, with an error in a change of 0.63 eV, where 0.5 was allowed and predicting no change gives 1.03", "least_change_taken_as_resolved": "0.65 eV"}}, "failed": {"barrier for electrons": "an error in a change of 1.63 eV, against a bar of 0.50 and 1.60 for predicting no change"}}, "known_limit": "Against 12 measured cases on GaN and SiC, ten of this method's conduction edges were within about 0.8 eV, as often high as low. MgO's was about 3 eV too low, and that of an oxide of Al and Ti 1.5 eV too high. So a change in the barrier for electrons between insulators was no better than predicting none.", "caveats": ["By our own rule, a cell is partly crystallised if its cations' strongest Bragg peak is over half a perfect crystal's. Glassy ones have 0.15 to 0.4 of it, and some lie between.", "The hybrid's gaps of these glasses can miss those of real films by about 2 eV either way. Silica's is 9.9 eV against a measured 8.9 (Afanas'ev and Stesmans, 2000), and MgO's barriers on GaN are 2.3 eV for holes and 0.1 for electrons, against a measured 1.2 and 2.8 (Supardan and colleagues, 2019)."], "quench_ps": 13.8, "partly_crystallised": false, "strongest_bragg_peak_of_the_cations": 0.337, "barriers_ev": {"electrons": 0.953, "holes": 1.364}, "r2scan_gap_at_one_k_point_ev": 1.442, "largest_force_left_ev_angstrom": 0.28, "structure_from_learned_potential": {"lattice_angstrom": [[9.228, 5.328, 0.0], [-9.228, 5.328, 0.0], [0.0, 0.0, 45.96]], "sites_fractional": [["Si", 0.9969, 0.4984, 0.5966], ["Si", 0.165, 0.8305, 0.5979], ["Si", 0.0029, 0.0035, 0.5984], ["Si", 0.1687, 0.3384, 0.5963], ["Si", 0.3381, 0.6718, 0.5969], ["Si", 0.3356, 0.1735, 0.5961], ["Si", 0.5014, 0.503, 0.5926], ["Si", 0.6649, 0.8353, 0.5965], ["Si", 0.5015, 0.0054, 0.5961], ["Si", 0.6659, 0.3403, 0.5966], ["Si", 0.8343, 0.6694, 0.5977], ["Si", 0.835, 0.1694, 0.5975], ["C", 0.168, 0.6664, 0.5833], ["C", 0.3326, 0.0019, 0.5837], ["C", 0.167, 0.1699, 0.5831], ["C", 0.3342, 0.5047, 0.5821], ["C", 0.5011, 0.8381, 0.5825], ["C", 0.5003, 0.3358, 0.5811], ["C", 0.6685, 0.671, 0.5825], ["C", 0.8344, 0.0012, 0.5838], ["C", 0.6682, 0.1713, 0.5833], ["C", 0.8334, 0.5036, 0.5826], ["C", 0.0017, 0.8363, 0.5836], ["C", 0.0004, 0.3338, 0.5825], ["Si", 0.1668, 0.6666, 0.5421], ["Si", 0.3329, 0.0, 0.542], ["Si", 0.1661, 0.1667, 0.5419], ["Si", 0.3333, 0.5008, 0.5411], ["Si", 0.5, 0.8343, 0.5415], ["Si", 0.5001, 0.3338, 0.5408], ["Si", 0.6672, 0.6674, 0.5414], ["Si", 0.8338, 0.0002, 0.5422], ["Si", 0.6671, 0.1675, 0.5419], ["Si", 0.8335, 0.5008, 0.5418], ["Si", 0.0004, 0.8339, 0.5423], ["Si", 0.9998, 0.3331, 0.5417], ["C", 0.1667, 0.5, 0.5279], ["C", 0.3333, 0.8333, 0.5279], ["C", 0.1667, 1.0, 0.5279], ["C", 0.3333, 0.3333, 0.5279], ["C", 0.5, 0.6667, 0.5279], ["C", 0.5, 0.1667, 0.5279], ["C", 0.6667, 0.5, 0.5279], ["C", 0.8333, 0.8333, 0.5279], ["C", 0.6667, 1.0, 0.5279], ["C", 0.8333, 0.3333, 0.5279], ["C", 0.0, 0.6667, 0.5279], ["C", 0.0, 0.1667, 0.5279], ["Si", 0.1667, 0.5, 0.4867], ["Si", 0.3333, 0.8333, 0.4867], ["Si", 0.1667, 1.0, 0.4867], ["Si", 0.3333, 0.3333, 0.4867], ["Si", 0.5, 0.6667, 0.4867], ["Si", 0.5, 0.1667, 0.4867], ["Si", 0.6667, 0.5, 0.4867], ["Si", 0.8333, 0.8333, 0.4867], ["Si", 0.6667, 1.0, 0.4867], ["Si", 0.8333, 0.3333, 0.4867], ["Si", 0.0, 0.6667, 0.4867], ["Si", 0.0, 0.1667, 0.4867], ["C", 0.1667, 0.6667, 0.473], ["C", 0.3333, 0.0, 0.473], ["C", 0.1667, 0.1667, 0.473], ["C", 0.3333, 0.5, 0.473], ["C", 0.5, 0.8333, 0.473], ["C", 0.5, 0.3333, 0.473], ["C", 0.6667, 0.6667, 0.473], ["C", 0.8333, 0.0, 0.473], ["C", 0.6667, 0.1667, 0.473], ["C", 0.8333, 0.5, 0.473], ["C", 0.0, 0.8333, 0.473], ["C", 0.0, 0.3333, 0.473], ["Si", 0.1667, 0.6667, 0.4319], ["Si", 0.3333, 0.0, 0.4319], ["Si", 0.1667, 0.1667, 0.4319], ["Si", 0.3333, 0.5, 0.4319], ["Si", 0.5, 0.8333, 0.4319], ["Si", 0.5, 0.3333, 0.4319], ["Si", 0.6667, 0.6667, 0.4319], ["Si", 0.8333, 0.0, 0.4319], ["Si", 0.6667, 0.1667, 0.4319], ["Si", 0.8333, 0.5, 0.4319], ["Si", 0.0, 0.8333, 0.4319], ["Si", 0.0, 0.3333, 0.4319], ["C", 1.0, 0.5, 0.4183], ["C", 0.1667, 0.8333, 0.4183], ["C", 0.0, 0.0, 0.4183], ["C", 0.1667, 0.3333, 0.4183], ["C", 0.3333, 0.6667, 0.4183], ["C", 0.3333, 0.1667, 0.4183], ["C", 0.5, 0.5, 0.4183], ["C", 0.6667, 0.8333, 0.4183], ["C", 0.5, 1.0, 0.4183], ["C", 0.6667, 0.3333, 0.4183], ["C", 0.8333, 0.6667, 0.4183], ["C", 0.8333, 0.1667, 0.4183], ["Si", 1.0, 0.5, 0.3771], ["Si", 0.1667, 0.8333, 0.3771], ["Si", 0.0, 0.0, 0.3771], ["Si", 0.1667, 0.3333, 0.3771], ["Si", 0.3333, 0.6667, 0.3771], ["Si", 0.3333, 0.1667, 0.3771], ["Si", 0.5, 0.5, 0.3771], ["Si", 0.6667, 0.8333, 0.3771], ["Si", 0.5, 1.0, 0.3771], ["Si", 0.6667, 0.3333, 0.3771], ["Si", 0.8333, 0.6667, 0.3771], ["Si", 0.8333, 0.1667, 0.3771], ["C", 0.1667, 0.6667, 0.3634], ["C", 0.3333, 0.0, 0.3634], ["C", 0.1667, 0.1667, 0.3634], ["C", 0.3333, 0.5, 0.3634], ["C", 0.5, 0.8333, 0.3634], ["C", 0.5, 0.3333, 0.3634], ["C", 0.6667, 0.6667, 0.3634], ["C", 0.8333, 0.0, 0.3634], ["C", 0.6667, 0.1667, 0.3634], ["C", 0.8333, 0.5, 0.3634], ["C", 0.0, 0.8333, 0.3634], ["C", 0.0, 0.3333, 0.3634], ["H", 0.1667, 0.6667, 0.3401], ["H", 0.3333, 0.0, 0.3401], ["H", 0.1667, 0.1667, 0.3401], ["H", 0.3333, 0.5, 0.3401], ["H", 0.5, 0.8333, 0.3401], ["H", 0.5, 0.3333, 0.3401], ["H", 0.6667, 0.6667, 0.3401], ["H", 0.8333, 0.0, 0.3401], ["H", 0.6667, 0.1667, 0.3401], ["H", 0.8333, 0.5, 0.3401], ["H", 0.0, 0.8333, 0.3401], ["H", 0.0, 0.3333, 0.3401], ["Si", 0.9999, 0.5035, 0.9994], ["Si", 0.1699, 0.8321, 0.9992], ["Si", 0.998, 0.996, 0.9977], ["Si", 0.1653, 0.3283, 0.9989], ["Si", 0.332, 0.6604, 0.0005], ["Si", 0.3354, 0.1657, 0.9986], ["Si", 0.496, 0.4966, 0.0043], ["Si", 0.6633, 0.8327, 0.9998], ["Si", 0.4976, 0.9981, 0.9999], ["Si", 0.6689, 0.3398, 0.0002], ["Si", 0.8308, 0.6646, 0.0007], ["Si", 0.8322, 0.1646, 0.9984], ["C", 0.1681, 0.6659, 0.0138], ["C", 0.3333, 0.9999, 0.0136], ["C", 0.1655, 0.1624, 0.0124], ["C", 0.3283, 0.4944, 0.0148], ["C", 0.4977, 0.8312, 0.0138], ["C", 0.4992, 0.3307, 0.0146], ["C", 0.6653, 0.6673, 0.0144], ["C", 0.8329, 0.9986, 0.0128], ["C", 0.6666, 0.1678, 0.0126], ["C", 0.8342, 0.5015, 0.0146], ["C", 0.0003, 0.832, 0.0128], ["C", 0.999, 0.3327, 0.0124], ["Si", 0.1669, 0.6667, 0.0546], ["Si", 0.3331, 0.0001, 0.0545], ["Si", 0.1662, 0.1654, 0.054], ["Si", 0.3322, 0.4987, 0.0554], ["Si", 0.4995, 0.8332, 0.0547], ["Si", 0.4996, 0.3327, 0.0552], ["Si", 0.6662, 0.6667, 0.0552], ["Si", 0.8337, 0.0, 0.0542], ["Si", 0.6669, 0.167, 0.0542], ["Si", 0.8338, 0.5003, 0.055], ["Si", 0.0004, 0.8336, 0.0542], ["Si", 0.9997, 0.3331, 0.054], ["C", 0.1667, 0.5, 0.0684], ["C", 0.3333, 0.8333, 0.0684], ["C", 0.1667, 1.0, 0.0684], ["C", 0.3333, 0.3333, 0.0684], ["C", 0.5, 0.6667, 0.0684], ["C", 0.5, 0.1667, 0.0684], ["C", 0.6667, 0.5, 0.0684], ["C", 0.8333, 0.8333, 0.0684], ["C", 0.6667, 1.0, 0.0684], ["C", 0.8333, 0.3333, 0.0684], ["C", 0.0, 0.6667, 0.0684], ["C", 0.0, 0.1667, 0.0684], ["Si", 0.1667, 0.5, 0.1096], ["Si", 0.3333, 0.8333, 0.1096], ["Si", 0.1667, 1.0, 0.1096], ["Si", 0.3333, 0.3333, 0.1096], ["Si", 0.5, 0.6667, 0.1096], ["Si", 0.5, 0.1667, 0.1096], ["Si", 0.6667, 0.5, 0.1096], ["Si", 0.8333, 0.8333, 0.1096], ["Si", 0.6667, 1.0, 0.1096], ["Si", 0.8333, 0.3333, 0.1096], ["Si", 0.0, 0.6667, 0.1096], ["Si", 0.0, 0.1667, 0.1096], ["C", 0.1667, 0.6667, 0.1233], ["C", 0.3333, 0.0, 0.1233], ["C", 0.1667, 0.1667, 0.1233], ["C", 0.3333, 0.5, 0.1233], ["C", 0.5, 0.8333, 0.1233], ["C", 0.5, 0.3333, 0.1233], ["C", 0.6667, 0.6667, 0.1233], ["C", 0.8333, 0.0, 0.1233], ["C", 0.6667, 0.1667, 0.1233], ["C", 0.8333, 0.5, 0.1233], ["C", 0.0, 0.8333, 0.1233], ["C", 0.0, 0.3333, 0.1233], ["Si", 0.1667, 0.6667, 0.1644], ["Si", 0.3333, 0.0, 0.1644], ["Si", 0.1667, 0.1667, 0.1644], ["Si", 0.3333, 0.5, 0.1644], ["Si", 0.5, 0.8333, 0.1644], ["Si", 0.5, 0.3333, 0.1644], ["Si", 0.6667, 0.6667, 0.1644], ["Si", 0.8333, 0.0, 0.1644], ["Si", 0.6667, 0.1667, 0.1644], ["Si", 0.8333, 0.5, 0.1644], ["Si", 0.0, 0.8333, 0.1644], ["Si", 0.0, 0.3333, 0.1644], ["C", 1.0, 0.5, 0.1779], ["C", 0.1667, 0.8333, 0.1779], ["C", 0.0, 0.0, 0.1779], ["C", 0.1667, 0.3333, 0.1779], ["C", 0.3333, 0.6667, 0.1779], ["C", 0.3333, 0.1667, 0.1779], ["C", 0.5, 0.5, 0.1779], ["C", 0.6667, 0.8333, 0.1779], ["C", 0.5, 1.0, 0.1779], ["C", 0.6667, 0.3333, 0.1779], ["C", 0.8333, 0.6667, 0.1779], ["C", 0.8333, 0.1667, 0.1779], ["Si", 1.0, 0.5, 0.2191], ["Si", 0.1667, 0.8333, 0.2191], ["Si", 0.0, 0.0, 0.2191], ["Si", 0.1667, 0.3333, 0.2191], ["Si", 0.3333, 0.6667, 0.2191], ["Si", 0.3333, 0.1667, 0.2191], ["Si", 0.5, 0.5, 0.2191], ["Si", 0.6667, 0.8333, 0.2191], ["Si", 0.5, 1.0, 0.2191], ["Si", 0.6667, 0.3333, 0.2191], ["Si", 0.8333, 0.6667, 0.2191], ["Si", 0.8333, 0.1667, 0.2191], ["C", 0.1667, 0.6667, 0.2329], ["C", 0.3333, 0.0, 0.2329], ["C", 0.1667, 0.1667, 0.2329], ["C", 0.3333, 0.5, 0.2329], ["C", 0.5, 0.8333, 0.2329], ["C", 0.5, 0.3333, 0.2329], ["C", 0.6667, 0.6667, 0.2329], ["C", 0.8333, 0.0, 0.2329], ["C", 0.6667, 0.1667, 0.2329], ["C", 0.8333, 0.5, 0.2329], ["C", 0.0, 0.8333, 0.2329], ["C", 0.0, 0.3333, 0.2329], ["H", 0.1667, 0.6667, 0.2561], ["H", 0.3333, 0.0, 0.2561], ["H", 0.1667, 0.1667, 0.2561], ["H", 0.3333, 0.5, 0.2561], ["H", 0.5, 0.8333, 0.2561], ["H", 0.5, 0.3333, 0.2561], ["H", 0.6667, 0.6667, 0.2561], ["H", 0.8333, 0.0, 0.2561], ["H", 0.6667, 0.1667, 0.2561], ["H", 0.8333, 0.5, 0.2561], ["H", 0.0, 0.8333, 0.2561], ["H", 0.0, 0.3333, 0.2561], ["O", 0.2062, 0.6534, 0.7402], ["La", 0.9987, 0.788, 0.9317], ["La", 0.9819, 0.5721, 0.8614], ["O", 0.6687, 0.3634, 0.9652], ["O", 0.8518, 0.7079, 0.8721], ["O", 0.6589, 0.6547, 0.7474], ["La", 0.2613, 0.0131, 0.666], ["O", 0.5584, 0.5626, 0.8529], ["O", 0.708, 0.184, 0.7271], ["Ti", 0.8018, 0.9808, 0.9346], ["O", 0.7125, 0.1618, 0.8137], ["O", 0.9873, 0.4865, 0.6314], ["O", 0.6516, 0.3464, 0.6313], ["O", 0.3749, 0.8974, 0.7867], ["La", 0.9611, 0.9159, 0.8335], ["O", 0.6596, 0.9932, 0.9157], ["O", 0.4782, 0.1435, 0.6967], ["Ti", 0.5144, 0.8701, 0.6566], ["La", 0.1601, 0.6671, 0.7931], ["O", 0.7095, 0.4193, 0.7033], ["La", 0.4038, 0.4189, 0.66], ["O", 0.7866, 0.804, 0.7998], ["La", 0.9273, 0.8541, 0.7513], ["O", 0.9451, 0.1193, 0.9116], ["O", 0.4092, 0.1448, 0.7528], ["O", 0.1315, 0.819, 0.8326], ["O", 0.1034, 0.0549, 0.7843], ["O", 0.1863, 0.9748, 0.9069], ["La", 0.0116, 0.2368, 0.7922], ["Ti", 0.669, 0.5711, 0.7136], ["O", 0.9676, 0.1339, 0.8381], ["O", 0.2316, 0.6975, 0.8903], ["O", 0.9875, 0.6936, 0.7682], ["O", 0.7833, 0.8086, 0.9172], ["O", 0.8622, 0.7009, 0.7077], ["O", 0.5096, 0.6646, 0.9025], ["O", 0.2008, 0.362, 0.7581], ["O", 0.6556, 0.8282, 0.9643], ["O", 0.3463, 0.1911, 0.6311], ["O", 0.7164, 0.8755, 0.8569], ["La", 0.3031, 0.9407, 0.8701], ["La", 0.3145, 0.5374, 0.8659], ["O", 0.3373, 0.641, 0.9655], ["La", 0.5551, 0.3318, 0.8607], ["O", 0.6605, 0.9771, 0.6816], ["La", 0.3263, 0.0841, 0.8011], ["La", 0.7151, 0.2525, 0.6676], ["O", 0.538, 0.3037, 0.8091], ["O", 0.8217, 0.0457, 0.7627], ["O", 0.905, 0.0307, 0.7087], ["O", 0.6925, 0.391, 0.7614], ["La", 0.2151, 0.1949, 0.9243], ["O", 0.8381, 0.1717, 0.6329], ["La", 0.0214, 0.2207, 0.6693], ["La", 0.3509, 0.9086, 0.7316], ["O", 0.353, 0.1772, 0.9634], ["La", 0.1531, 0.6006, 0.6661], ["O", 0.8306, 0.1555, 0.9626], ["La", 0.0161, 0.3701, 0.9308], ["La", 0.6134, 0.5602, 0.7956], ["O", 0.4537, 0.6475, 0.7903], ["La", 0.9269, 0.4908, 0.7344], ["Ti", 0.5643, 0.2687, 0.7287], ["La", 0.607, 0.8972, 0.7915], ["O", 0.8134, 0.6593, 0.9654], ["O", 0.1638, 0.8194, 0.6332], ["O", 0.5458, 0.1184, 0.8798], ["O", 0.2686, 0.4838, 0.6888], ["O", 0.1758, 0.8305, 0.964], ["O", 0.2224, 0.2015, 0.6823], ["O", 0.7953, 0.4651, 0.8276], ["La", 0.4155, 0.7981, 0.9301], ["O", 0.3584, 0.6819, 0.6328], ["O", 0.3181, 0.1493, 0.8504], ["Ti", 0.6832, 0.723, 0.8776], ["O", 0.3632, 0.8292, 0.6815], ["O", 0.9898, 0.9875, 0.9616], ["O", 0.1841, 0.3562, 0.6316], ["O", 0.858, 0.3632, 0.892], ["Ti", 0.7374, 0.0301, 0.7258], ["La", 0.7877, 0.1288, 0.8688], ["O", 0.9969, 0.5145, 0.9644], ["O", 0.6491, 0.83, 0.6323], ["O", 0.9297, 0.3995, 0.7815], ["O", 0.4994, 0.3539, 0.912], ["O", 0.1291, 0.5154, 0.8345], ["O", 0.0066, 0.0096, 0.6343], ["O", 0.5934, 0.6337, 0.686], ["O", 0.9571, 0.3849, 0.6901], ["O", 0.563, 0.875, 0.7392], ["La", 0.2228, 0.1872, 0.732], ["O", 0.4923, 0.9938, 0.9645], ["Ti", 0.74, 0.3324, 0.7981], ["La", 0.5753, 0.189, 0.9319], ["La", 0.8252, 0.8274, 0.6663], ["O", 0.1617, 0.9471, 0.7172], ["O", 0.8269, 0.6772, 0.6325], ["O", 0.1699, 0.3246, 0.9636], ["La", 0.5867, 0.5613, 0.9414], ["La", 0.3764, 0.5778, 0.7357], ["O", 0.4721, 0.3881, 0.7232], ["O", 0.5055, 0.0058, 0.6329], ["O", 0.207, 0.3884, 0.9012]]}, "structure_after_r2scan": {"lattice_angstrom": [[9.228, 5.328, 0.0], [-9.228, 5.328, 0.0], [0.0, 0.0, 45.96]], "sites_fractional": [["Si", 0.9977, 0.4973, 0.5969], ["Si", 0.1652, 0.8286, 0.5979], ["Si", 0.0019, 0.0002, 0.5983], ["Si", 0.1687, 0.3351, 0.5965], ["Si", 0.3387, 0.6717, 0.5965], ["Si", 0.3328, 0.1679, 0.5962], ["Si", 0.5026, 0.5023, 0.5866], ["Si", 0.665, 0.8345, 0.5959], ["Si", 0.5024, 0.0042, 0.5963], ["Si", 0.6679, 0.3386, 0.5973], ["Si", 0.8349, 0.6668, 0.5974], ["Si", 0.8372, 0.1679, 0.5976], ["C", 0.1682, 0.6648, 0.5833], ["C", 0.3333, 1.0, 0.5836], ["C", 0.1665, 0.1673, 0.583], ["C", 0.3349, 0.503, 0.5822], ["C", 0.5014, 0.8374, 0.5822], ["C", 0.5003, 0.3337, 0.5817], ["C", 0.6691, 0.6699, 0.582], ["C", 0.8344, 0.9995, 0.5835], ["C", 0.6693, 0.1703, 0.5837], ["C", 0.8337, 0.5015, 0.5827], ["C", 0.0015, 0.8339, 0.5836], ["C", 0.0018, 0.3332, 0.5827], ["Si", 0.1668, 0.6665, 0.5421], ["Si", 0.3326, 0.9992, 0.5421], ["Si", 0.1654, 0.1657, 0.542], ["Si", 0.3325, 0.5003, 0.5405], ["Si", 0.5, 0.8348, 0.5414], ["Si", 0.5001, 0.3326, 0.5404], ["Si", 0.6681, 0.668, 0.5405], ["Si", 0.8338, 0.0003, 0.5422], ["Si", 0.6678, 0.1675, 0.5422], ["Si", 0.834, 0.5002, 0.542], ["Si", 0.0007, 0.8334, 0.5424], ["Si", 0.9998, 0.3326, 0.5419], ["C", 0.1667, 0.5, 0.5279], ["C", 0.3333, 0.8333, 0.5279], ["C", 0.1667, 1.0, 0.5279], ["C", 0.3333, 0.3333, 0.5279], ["C", 0.5, 0.6667, 0.5279], ["C", 0.5, 0.1667, 0.5279], ["C", 0.6667, 0.5, 0.5279], ["C", 0.8333, 0.8333, 0.5279], ["C", 0.6667, 1.0, 0.5279], ["C", 0.8333, 0.3333, 0.5279], ["C", 0.0, 0.6667, 0.5279], ["C", 0.0, 0.1667, 0.5279], ["Si", 0.1667, 0.5, 0.4867], ["Si", 0.3333, 0.8333, 0.4867], ["Si", 0.1667, 1.0, 0.4867], ["Si", 0.3333, 0.3333, 0.4867], ["Si", 0.5, 0.6667, 0.4867], ["Si", 0.5, 0.1667, 0.4867], ["Si", 0.6667, 0.5, 0.4867], ["Si", 0.8333, 0.8333, 0.4867], ["Si", 0.6667, 1.0, 0.4867], ["Si", 0.8333, 0.3333, 0.4867], ["Si", 0.0, 0.6667, 0.4867], ["Si", 0.0, 0.1667, 0.4867], ["C", 0.1667, 0.6667, 0.473], ["C", 0.3333, 0.0, 0.473], ["C", 0.1667, 0.1667, 0.473], ["C", 0.3333, 0.5, 0.473], ["C", 0.5, 0.8333, 0.473], ["C", 0.5, 0.3333, 0.473], ["C", 0.6667, 0.6667, 0.473], ["C", 0.8333, 0.0, 0.473], ["C", 0.6667, 0.1667, 0.473], ["C", 0.8333, 0.5, 0.473], ["C", 0.0, 0.8333, 0.473], ["C", 0.0, 0.3333, 0.473], ["Si", 0.1667, 0.6667, 0.4319], ["Si", 0.3333, 0.0, 0.4319], ["Si", 0.1667, 0.1667, 0.4319], ["Si", 0.3333, 0.5, 0.4319], ["Si", 0.5, 0.8333, 0.4319], ["Si", 0.5, 0.3333, 0.4319], ["Si", 0.6667, 0.6667, 0.4319], ["Si", 0.8333, 0.0, 0.4319], ["Si", 0.6667, 0.1667, 0.4319], ["Si", 0.8333, 0.5, 0.4319], ["Si", 0.0, 0.8333, 0.4319], ["Si", 0.0, 0.3333, 0.4319], ["C", 1.0, 0.5, 0.4183], ["C", 0.1667, 0.8333, 0.4183], ["C", 0.0, 0.0, 0.4183], ["C", 0.1667, 0.3333, 0.4183], ["C", 0.3333, 0.6667, 0.4183], ["C", 0.3333, 0.1667, 0.4183], ["C", 0.5, 0.5, 0.4183], ["C", 0.6667, 0.8333, 0.4183], ["C", 0.5, 1.0, 0.4183], ["C", 0.6667, 0.3333, 0.4183], ["C", 0.8333, 0.6667, 0.4183], ["C", 0.8333, 0.1667, 0.4183], ["Si", 1.0, 0.5, 0.3771], ["Si", 0.1667, 0.8333, 0.3771], ["Si", 0.0, 0.0, 0.3771], ["Si", 0.1667, 0.3333, 0.3771], ["Si", 0.3333, 0.6667, 0.3771], ["Si", 0.3333, 0.1667, 0.3771], ["Si", 0.5, 0.5, 0.3771], ["Si", 0.6667, 0.8333, 0.3771], ["Si", 0.5, 1.0, 0.3771], ["Si", 0.6667, 0.3333, 0.3771], ["Si", 0.8333, 0.6667, 0.3771], ["Si", 0.8333, 0.1667, 0.3771], ["C", 0.1667, 0.6667, 0.3634], ["C", 0.3333, 0.0, 0.3634], ["C", 0.1667, 0.1667, 0.3634], ["C", 0.3333, 0.5, 0.3634], ["C", 0.5, 0.8333, 0.3634], ["C", 0.5, 0.3333, 0.3634], ["C", 0.6667, 0.6667, 0.3634], ["C", 0.8333, 0.0, 0.3634], ["C", 0.6667, 0.1667, 0.3634], ["C", 0.8333, 0.5, 0.3634], ["C", 0.0, 0.8333, 0.3634], ["C", 0.0, 0.3333, 0.3634], ["H", 0.1667, 0.6667, 0.3401], ["H", 0.3333, 0.0, 0.3401], ["H", 0.1667, 0.1667, 0.3401], ["H", 0.3333, 0.5, 0.3401], ["H", 0.5, 0.8333, 0.3401], ["H", 0.5, 0.3333, 0.3401], ["H", 0.6667, 0.6667, 0.3401], ["H", 0.8333, 0.0, 0.3401], ["H", 0.6667, 0.1667, 0.3401], ["H", 0.8333, 0.5, 0.3401], ["H", 0.0, 0.8333, 0.3401], ["H", 0.0, 0.3333, 0.3401], ["Si", 0.9976, 0.5014, 0.9982], ["Si", 0.1656, 0.8334, 0.9983], ["Si", 0.9967, 0.9957, 0.9992], ["Si", 0.1637, 0.326, 0.9998], ["Si", 0.3297, 0.6619, 0.9997], ["Si", 0.3343, 0.1697, 0.9989], ["Si", 0.497, 0.4999, 0.011], ["Si", 0.6641, 0.8352, 0.9994], ["Si", 0.4983, 0.0003, 0.9978], ["Si", 0.6676, 0.336, 0.0009], ["Si", 0.8272, 0.6616, 0.9999], ["Si", 0.834, 0.1663, 0.9983], ["C", 0.1656, 0.6663, 0.0128], ["C", 0.3331, 0.0016, 0.0123], ["C", 0.1645, 0.1618, 0.0135], ["C", 0.328, 0.4959, 0.0148], ["C", 0.4967, 0.832, 0.0127], ["C", 0.4992, 0.3331, 0.015], ["C", 0.6645, 0.6687, 0.0144], ["C", 0.832, 0.9992, 0.0132], ["C", 0.6661, 0.1663, 0.0126], ["C", 0.8331, 0.5001, 0.0141], ["C", 0.9963, 0.8297, 0.0129], ["C", 0.9996, 0.334, 0.0125], ["Si", 0.1664, 0.667, 0.054], ["Si", 0.3329, 0.9999, 0.0538], ["Si", 0.1655, 0.1646, 0.0544], ["Si", 0.3312, 0.4992, 0.0561], ["Si", 0.4993, 0.834, 0.0541], ["Si", 0.4997, 0.3321, 0.0562], ["Si", 0.6675, 0.6682, 0.0559], ["Si", 0.8331, 0.0004, 0.0542], ["Si", 0.6671, 0.1663, 0.054], ["Si", 0.8346, 0.5002, 0.0546], ["Si", 0.9998, 0.8325, 0.0541], ["Si", 0.9994, 0.3331, 0.0539], ["C", 0.1667, 0.5, 0.0684], ["C", 0.3333, 0.8333, 0.0684], ["C", 0.1667, 1.0, 0.0684], ["C", 0.3333, 0.3333, 0.0684], ["C", 0.5, 0.6667, 0.0684], ["C", 0.5, 0.1667, 0.0684], ["C", 0.6667, 0.5, 0.0684], ["C", 0.8333, 0.8333, 0.0684], ["C", 0.6667, 1.0, 0.0684], ["C", 0.8333, 0.3333, 0.0684], ["C", 0.0, 0.6667, 0.0684], ["C", 0.0, 0.1667, 0.0684], ["Si", 0.1667, 0.5, 0.1096], ["Si", 0.3333, 0.8333, 0.1096], ["Si", 0.1667, 1.0, 0.1096], ["Si", 0.3333, 0.3333, 0.1096], ["Si", 0.5, 0.6667, 0.1096], ["Si", 0.5, 0.1667, 0.1096], ["Si", 0.6667, 0.5, 0.1096], ["Si", 0.8333, 0.8333, 0.1096], ["Si", 0.6667, 1.0, 0.1096], ["Si", 0.8333, 0.3333, 0.1096], ["Si", 0.0, 0.6667, 0.1096], ["Si", 0.0, 0.1667, 0.1096], ["C", 0.1667, 0.6667, 0.1233], ["C", 0.3333, 0.0, 0.1233], ["C", 0.1667, 0.1667, 0.1233], ["C", 0.3333, 0.5, 0.1233], ["C", 0.5, 0.8333, 0.1233], ["C", 0.5, 0.3333, 0.1233], ["C", 0.6667, 0.6667, 0.1233], ["C", 0.8333, 0.0, 0.1233], ["C", 0.6667, 0.1667, 0.1233], ["C", 0.8333, 0.5, 0.1233], ["C", 0.0, 0.8333, 0.1233], ["C", 0.0, 0.3333, 0.1233], ["Si", 0.1667, 0.6667, 0.1644], ["Si", 0.3333, 0.0, 0.1644], ["Si", 0.1667, 0.1667, 0.1644], ["Si", 0.3333, 0.5, 0.1644], ["Si", 0.5, 0.8333, 0.1644], ["Si", 0.5, 0.3333, 0.1644], ["Si", 0.6667, 0.6667, 0.1644], ["Si", 0.8333, 0.0, 0.1644], ["Si", 0.6667, 0.1667, 0.1644], ["Si", 0.8333, 0.5, 0.1644], ["Si", 0.0, 0.8333, 0.1644], ["Si", 0.0, 0.3333, 0.1644], ["C", 1.0, 0.5, 0.1779], ["C", 0.1667, 0.8333, 0.1779], ["C", 0.0, 0.0, 0.1779], ["C", 0.1667, 0.3333, 0.1779], ["C", 0.3333, 0.6667, 0.1779], ["C", 0.3333, 0.1667, 0.1779], ["C", 0.5, 0.5, 0.1779], ["C", 0.6667, 0.8333, 0.1779], ["C", 0.5, 1.0, 0.1779], ["C", 0.6667, 0.3333, 0.1779], ["C", 0.8333, 0.6667, 0.1779], ["C", 0.8333, 0.1667, 0.1779], ["Si", 1.0, 0.5, 0.2191], ["Si", 0.1667, 0.8333, 0.2191], ["Si", 0.0, 0.0, 0.2191], ["Si", 0.1667, 0.3333, 0.2191], ["Si", 0.3333, 0.6667, 0.2191], ["Si", 0.3333, 0.1667, 0.2191], ["Si", 0.5, 0.5, 0.2191], ["Si", 0.6667, 0.8333, 0.2191], ["Si", 0.5, 1.0, 0.2191], ["Si", 0.6667, 0.3333, 0.2191], ["Si", 0.8333, 0.6667, 0.2191], ["Si", 0.8333, 0.1667, 0.2191], ["C", 0.1667, 0.6667, 0.2329], ["C", 0.3333, 0.0, 0.2329], ["C", 0.1667, 0.1667, 0.2329], ["C", 0.3333, 0.5, 0.2329], ["C", 0.5, 0.8333, 0.2329], ["C", 0.5, 0.3333, 0.2329], ["C", 0.6667, 0.6667, 0.2329], ["C", 0.8333, 0.0, 0.2329], ["C", 0.6667, 0.1667, 0.2329], ["C", 0.8333, 0.5, 0.2329], ["C", 0.0, 0.8333, 0.2329], ["C", 0.0, 0.3333, 0.2329], ["H", 0.1667, 0.6667, 0.2561], ["H", 0.3333, 0.0, 0.2561], ["H", 0.1667, 0.1667, 0.2561], ["H", 0.3333, 0.5, 0.2561], ["H", 0.5, 0.8333, 0.2561], ["H", 0.5, 0.3333, 0.2561], ["H", 0.6667, 0.6667, 0.2561], ["H", 0.8333, 0.0, 0.2561], ["H", 0.6667, 0.1667, 0.2561], ["H", 0.8333, 0.5, 0.2561], ["H", 0.0, 0.8333, 0.2561], ["H", 0.0, 0.3333, 0.2561], ["O", 0.2278, 0.635, 0.7402], ["La", 0.9769, 0.7243, 0.9308], ["La", 0.0093, 0.5523, 0.8619], ["O", 0.6551, 0.3477, 0.9662], ["O", 0.8642, 0.6749, 0.8738], ["O", 0.6911, 0.639, 0.7481], ["La", 0.2756, 0.0024, 0.6667], ["O", 0.5747, 0.5409, 0.8529], ["O", 0.7257, 0.1676, 0.7271], ["Ti", 0.8293, 0.9729, 0.9357], ["O", 0.7361, 0.1343, 0.8151], ["O", 0.9886, 0.4867, 0.6317], ["O", 0.6496, 0.3423, 0.632], ["O", 0.3974, 0.873, 0.7875], ["La", 0.9824, 0.8886, 0.8367], ["O", 0.6874, 0.9852, 0.9147], ["O", 0.4979, 0.1399, 0.6965], ["Ti", 0.5172, 0.8635, 0.6558], ["La", 0.1853, 0.6433, 0.7936], ["O", 0.7358, 0.4113, 0.7053], ["La", 0.4132, 0.4042, 0.6612], ["O", 0.8144, 0.7834, 0.8009], ["La", 0.9518, 0.8348, 0.7516], ["O", 0.9716, 0.1283, 0.9134], ["O", 0.4309, 0.1256, 0.7537], ["O", 0.1578, 0.7938, 0.8346], ["O", 0.1295, 0.0386, 0.7841], ["O", 0.1516, 0.9201, 0.9025], ["La", 0.0329, 0.2115, 0.7936], ["Ti", 0.6951, 0.5621, 0.7132], ["O", 0.9966, 0.1099, 0.8403], ["O", 0.2354, 0.6439, 0.8955], ["O", 0.0109, 0.6711, 0.7679], ["O", 0.8243, 0.8238, 0.9152], ["O", 0.879, 0.7018, 0.7046], ["O", 0.538, 0.6447, 0.9048], ["O", 0.2131, 0.343, 0.7586], ["O", 0.6647, 0.8331, 0.9638], ["O", 0.3448, 0.1832, 0.6311], ["O", 0.7342, 0.85, 0.8572], ["La", 0.3197, 0.9233, 0.874], ["La", 0.341, 0.5091, 0.8677], ["O", 0.3285, 0.6349, 0.9648], ["La", 0.5822, 0.3117, 0.8608], ["O", 0.6629, 0.9591, 0.6812], ["La", 0.3475, 0.0574, 0.8024], ["La", 0.7284, 0.2494, 0.6672], ["O", 0.5602, 0.277, 0.8094], ["O", 0.842, 0.0259, 0.7625], ["O", 0.9132, 0.0149, 0.7068], ["O", 0.7147, 0.366, 0.763], ["La", 0.1868, 0.1301, 0.9266], ["O", 0.8442, 0.1685, 0.6329], ["La", 0.0347, 0.2069, 0.6694], ["La", 0.3704, 0.8913, 0.732], ["O", 0.3565, 0.2028, 0.964], ["La", 0.162, 0.5861, 0.6662], ["O", 0.8377, 0.1625, 0.9627], ["La", 0.0878, 0.4051, 0.9297], ["La", 0.641, 0.5403, 0.796], ["O", 0.479, 0.6242, 0.7893], ["La", 0.947, 0.4597, 0.7363], ["Ti", 0.5833, 0.2554, 0.7299], ["La", 0.6315, 0.8742, 0.7919], ["O", 0.7959, 0.6482, 0.9652], ["O", 0.1658, 0.8176, 0.6331], ["O", 0.5618, 0.1, 0.8833], ["O", 0.2832, 0.4731, 0.6883], ["O", 0.1609, 0.8353, 0.9632], ["O", 0.2386, 0.1931, 0.6835], ["O", 0.8166, 0.4372, 0.8293], ["La", 0.4597, 0.7973, 0.9306], ["O", 0.361, 0.6786, 0.6321], ["O", 0.3409, 0.122, 0.8518], ["Ti", 0.7019, 0.6985, 0.8792], ["O", 0.3648, 0.8204, 0.6809], ["O", 0.9897, 0.9903, 0.9633], ["O", 0.1916, 0.3555, 0.6316], ["O", 0.8911, 0.3464, 0.8944], ["Ti", 0.7537, 0.0127, 0.7262], ["La", 0.8177, 0.1071, 0.8695], ["O", 0.9914, 0.5065, 0.9627], ["O", 0.6476, 0.8223, 0.6314], ["O", 0.9507, 0.3745, 0.7835], ["O", 0.6038, 0.3833, 0.9099], ["O", 0.1596, 0.4935, 0.8358], ["O", 0.0043, 0.0041, 0.6341], ["O", 0.6011, 0.6142, 0.687], ["O", 0.97, 0.3697, 0.6894], ["O", 0.5811, 0.8539, 0.7391], ["La", 0.2466, 0.1725, 0.7337], ["O", 0.503, 0.9993, 0.9622], ["Ti", 0.76, 0.3048, 0.7996], ["La", 0.6755, 0.2077, 0.9306], ["La", 0.8205, 0.8205, 0.6663], ["O", 0.1832, 0.9341, 0.718], ["O", 0.8175, 0.669, 0.6319], ["O", 0.1767, 0.3214, 0.965], ["La", 0.5367, 0.4738, 0.9428], ["La", 0.3999, 0.5618, 0.7363], ["O", 0.4925, 0.3743, 0.7253], ["O", 0.5076, 0.003, 0.6331], ["O", 0.2721, 0.3628, 0.906]]}, "definitions": "The barrier for holes is the channel's valence edge less the insulator's, and that for electrons is the insulator's conduction edge less the channel's. By our own rule, the glass's valence edge passes over one filled level for every 20 anions, which in oxides usually puts it 0.2 to 0.7 eV under the highest, and with nitrogen can put it further. Its conduction edge passes over up to as many empty levels that are spread over fewer than ten atoms.", "run_times": ["r²SCAN and HSE06 on the channel's crystal (8 atoms): 8 s on 16 vCPUs (Intel Xeon).", "melt, quench and vibrations of the glass with PET-MAD, 6 runs (91 atoms): 893 to 1,368 s each on 4 vCPUs (AMD EPYC, Intel Xeon).", "r²SCAN relaxation of the glass in the DFT code, 6 runs (91 atoms): 183 to 804 s each on 16 vCPUs (AMD EPYC, Intel Xeon).", "levels of the glass in the DFT code, once with HSE06 and twice with dielectric-dependent PBE0, 6 runs (91 atoms): 216 to 385 s each on 16 vCPUs (AMD EPYC).", "melt and quench of the insulator on the channel with PET-MAD, 10 runs (271 atoms): 1,094 to 1,405 s each on 16 vCPUs (AMD EPYC).", "r²SCAN relaxation of the stack in the DFT code, 10 runs (367 atoms): 263 to 639 s each on 16 vCPUs (AMD EPYC, Intel Xeon)."]}